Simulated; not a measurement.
{"formula": "NaFe2Mo3O12", "space_group": "P-1", "property": "a calculation that gave no result", "of": {"calculation": "magnetocrystalline anisotropy", "settings": {"functional": "r2SCAN", "self-consistent": false}}, "method": {"name": "magnetocrystalline anisotropy, for the crystal as relaxed in r²SCAN+U (U = 2.5 eV on Fe and 2.7 eV on Mo)", "program": "dft"}, "notes": ["The remaining notes are on the crystal's structure and ground state.", "In our tests on oxides, the gap in r²SCAN with a U missed measured ones by 0.5 eV on average, and was about as often too wide as too narrow.", "r²SCAN+U can choose the wrong magnetic order, or give one to a crystal that really has none."], "caution": "The crystal's structure or ground state is in some doubt; see the notes after the results.", "structure": {"cell": {"a": 6.914, "b": 7.022, "c": 11.153, "alpha": 79.75, "beta": 84.14, "gamma": 80.85}, "sites": [["Na", "2i", 0.1566, 0.4241, 0.145], ["Fe", "2i", 0.1877, 0.8291, 0.4918], ["Fe", "2i", 0.2288, 0.22, 0.8845], ["Mo", "2i", 0.2427, 0.901, 0.1474], ["Mo", "2i", 0.275, 0.2949, 0.5454], ["Mo", "2i", 0.2939, 0.7123, 0.8161], ["O", "2i", 0.0654, 0.7509, 0.1283], ["O", "2i", 0.1172, 0.1357, 0.5095], ["O", "2i", 0.1659, 0.7622, 0.6844], ["O", "2i", 0.1855, 0.1462, 0.0681], ["O", "2i", 0.1972, 0.5046, 0.9113], ["O", "2i", 0.2097, 0.5336, 0.4709], ["O", "2i", 0.2301, 0.9151, 0.3009], ["O", "2i", 0.2572, 0.2924, 0.7063], ["O", "2i", 0.255, 0.9293, 0.8863], ["O", "2i", 0.4583, 0.3485, 0.2205], ["O", "2i", 0.4826, 0.7918, 0.5], ["O", "2i", 0.4833, 0.7947, 0.1043]], "relaxed_in": "r²SCAN+U (U = 2.5 eV on Fe and 2.7 eV on Mo)", "starting_structure": "a measured one from the Crystallography Open Database"}, "ground_state": {"method": "r²SCAN+U", "program": "dft", "energy_above_hull_meV_per_atom": 5, "magnetic_order": "antiferromagnetic"}, "notes_on_the_results": {"notes": ["The anisotropy is not settled, since the spins' response to spin–orbit coupling comes out unstable. An unstable response may be the method's fault, or the calculated collinear order may be no minimum.", "The remaining notes are on the crystal's structure and ground state.", "The crystal's relaxation moved far from the starting structure."]}, "run_times": {"this_calculation": ["r²SCAN single point with force-theorem magnetic anisotropy, stopped by an error, 3 runs (36 atoms, 32 k-points, spin-polarised): 7.2 to 19 min each on 16 vCPUs, summing to 40 min."]}}